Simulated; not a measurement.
{"title": "SF₆ breaking its S–F bond, on bare β-Si₃N₄(0001)", "sort": "an etchant's dissociation", "process": "chemical etching, by neutral molecules or atoms in a vacuum, with no ions, light or solvent", "equation": "the surface + SF₆(g) → F (on 1 Si) + SF₅ (on 1 N and 1 Si), where S124–F128 is stretched by over a fifth", "notation": "A star marks an atom that is bound to the rest of the solid, a dot a dangling bond, and (g) one molecule or atom in the gas.", "surface": "bare β-Si₃N₄(0001).", "molecules": ["SF₆, sulfur hexafluoride"], "series": [{"series": "A molecule breaks one of its bonds on a bare surface (the surface: bare β-Si₃N₄(0001))", "what_changes": "the etchant", "here": "SF₆"}, {"series": "A molecule breaks one of its bonds on a bare surface (the etchant: SF₆)", "what_changes": "the surface and its site", "here": "bare β-Si₃N₄(0001)"}], "method": {"slab": "The slab was cut from the bulk crystal, with five atomic planes. Its lowest layers are held at the bulk's places, and their cut bonds are capped with H. Its top was annealed with the learned potential PET-MAD-S 1.6, and r²SCAN+rVV10 then chose among several forms. For this record DFT relaxed all but the 60 held atoms of the slab's 123 (Si₄₅N₆₀H₁₈), in a periodic cell of 13.16 by 13.16 Å at 120° (1.50 nm²) that is 25 Å high. The cell's sides and the held atoms' places were set beforehand, with our DFT code, another plane-wave PAW code.", "dft": "Plane-wave PAW DFT in VASP 6.6.1, with a cutoff of 500 eV, the Γ point alone, Gaussian smearing of 0.01 eV and a dipole correction. Each gas is one molecule in a box, at the same cutoff. The PAW datasets are VASP's F_GW_new, H_GW, N_GW_new, S_h and Si, whose projectors are applied in real space on slabs. Structures were converged on r²SCAN+rVV10's own forces, to 0.03 eV/Å unless a doubt says otherwise, by our optimiser, in which a learned potential only chooses the next point. Each energy is then a single point from a fresh start, with its total moment held at a whole number. Where a closed shell on a slab had orbitals that polarise easily, or a narrow gap, a start with opposed moments was tried too, and a triplet if that won, if the gap was narrow or, in r²SCAN+rVV10, if one atom had filled and empty levels close together. A molecule with a small gap was tried at other total moments. Other methods began from r²SCAN+rVV10's moments, and on a slab kept an open shell's total. The lowest state is given, and that search can miss a lower one. The values in HSE06-D3(BJ), rev-vdW-DF2 and RPBE are such single points on r²SCAN+rVV10's structures, and not those methods' own minima or saddles. RPBE has no dispersion term, so can put a state that dispersion binds, as it does a large adsorbed molecule, far too high. The values on a finer k-mesh are single points on the same structures. Short launches in RPBE start each run, seed its spins, and print the charges of r²SCAN+rVV10's orbitals, which they then hold still. Their energies and forces, of which VASP can warn, aren't used. HSE06's exact exchange is on VASP's coarser grid (PRECFOCK = Fast), which by an estimate puts about 1% of such cases off by 0.02 to 0.05 eV, or over 10% of a small value.", "search": "Paths were searched with the potential PET-MAD (PET-MAD-S 1.6, learned from r²SCAN without spin), with D3(BJ) added. From 8 choices of reacting atoms it relaxed 240 poses with the bonds half made, tried to climb from 7 of them to saddles, and drove the bonds from 30 other starts, and found 25 paths, repeats included. A path, or another reaction altogether, may exist. Beside those counts, a second search from 20 new starts, with another learned potential, offered DFT two further paths. DFT also relaxed an adsorbed form that an earlier search had met on this surface, for this step or another. That gave the adsorbed complex.", "zero_point_terms": "They are harmonic, from the vibrations of 12 atoms at and around the reacting bonds, with all the others held. DFT's are from central differences of 0.03 Å, which soften the turning of an X–H, so that a free H₂'s or HF's reads up to about 200i cm⁻¹. "}, "known_errors": ["This sort of step hasn't been checked against measurements. Where 17 saddles from the same search were set against experiments, mostly for small molecules on silicon and metals, r²SCAN+rVV10's energy from the gas was off by 0.38 eV on average (70% of their mean size), and too low in 16. These checks, and any counts of repeated searches, are from calculations in our DFT code, another code. The quickest 26 of 28 steps that were searched afresh in both codes had the same sort of outcome, though in one a search found only a part of the path. Their r²SCAN+rVV10 barriers and other energies differed by a mean 0.018 eV (under 2%), and by at most 0.05 eV but for two reaction energies (0.13 and 0.28 eV), whose searches probably found different products. The other 2 weren't compared.", "In a random 44 steps with a whole barrier, a harder search from another seed moved that by a mean 0.04 eV (3%), and lowered no highest saddle by over 0.05 eV, but in two it found only a barrier 0.3 or 0.5 eV (5 or 48%) higher. Of eight with a partial or stray path, it lowered one by 1.05 eV (75% of those barriers' mean). Of 11 with no barrier, it gave a saddle in one. ", "Energies are electronic ones, extrapolated to no smearing, with no zero-point, thermal or entropy terms and no spin–orbit coupling. They hold for this slab and coverage, and the slab's size wasn't varied for this case."], "doubts": ["This is the cleaved face, whose threefold Si and twofold N atoms have states in the gap. The crystal's own narrow channels run straight through the slab, to its held back."], "reacting_bonds": {"mechanism_searched": "One S–F bond parts. The halves were drawn towards open atoms of the surface, but are free to end anywhere, or to part further.", "where_the_product's_search_began": "with F drawn to Si and S to N", "bonds_to_break": ["F125–S124"], "pairs_that_the_search_drew_together": ["Si85–F125", "N99–S124"]}, "outcome": "No path for this step was found, so the barrier is unknown. The search ended thus: “The search hadn't ended after 210 DFT calculations.” The product is the lowest that a separate search with the potential found, relaxed by DFT.", "values": [{"quantity": "barrier", "definition": "No path was found.", "eV": null}, {"quantity": "adsorption energy", "definition": "The energy of the adsorbed complex less that of the reactants apart. It's negative where the gas binds, before it reacts. Only places near the reacting sites were searched.", "eV": {"r²SCAN+rVV10": -0.46, "HSE06-D3(BJ)": -0.34, "rev-vdW-DF2": -0.3, "RPBE": 0.36, "r²SCAN+rVV10 on a finer k-mesh": -0.47}, "agreement": "The slab's 3 methods with dispersion agree on the sign, and span 0.16 eV, or 35% of r²SCAN+rVV10's value. RPBE, without dispersion, has the opposite sign to r²SCAN+rVV10.", "zero_point_term_to_add_eV": {"r²SCAN+rVV10": 0.02}}, {"quantity": "reaction energy", "definition": "The energy of the surface after the step less that of the reactants apart. It's negative where the step releases energy.", "eV": {"r²SCAN+rVV10": -4.44, "HSE06-D3(BJ)": -4.19, "rev-vdW-DF2": -4.05, "RPBE": -2.8, "r²SCAN+rVV10 on a finer k-mesh": -4.45}, "agreement": "The slab's 3 methods with dispersion agree on the sign, and span 0.39 eV, or 9% of r²SCAN+rVV10's value. RPBE, without dispersion, has the same sign as r²SCAN+rVV10.", "zero_point_term_to_add_eV": {"r²SCAN+rVV10": 0.02}}], "states": {"about": "All of these are r²SCAN+rVV10's, unless a key names another method. An atom's number is its place in the cell, and a bonded neighbour is any atom within about 1.3 times the sum of the covalent radii, which at a saddle can be a mere contact. Energies count from the surface before the step, with any arriving gas far away. A slab's gap and edges are those of the whole thin slab at its k-points, surface states and underside included, so they aren't the material's own. Where a molecule has no bound empty level, its LUMO is a state of its box. The dipole is the whole cell's, and is positive where its positive end is on top. Bader's charges are from VASP's smooth valence density, in basins that critic2 found, and in tests lay up to 0.23 e from those of our DFT code (about 6% of Si's, and 10% of H's). ", "in_order": [{"state": "the surface before the step", "is": "a minimum", "bonded_neighbours_Å": {"Si85": "N99 1.60, N79 1.70, N94 1.74", "N99": "Si85 1.60, Si72 1.68"}, "bader_charges_e": {"Si85": 2.91, "N99": -2.15}, "gap_eV": {"r²SCAN+rVV10": 2.87, "HSE06-D3(BJ)": 3.77}, "band_edges_from_the_vacuum_eV": {"r²SCAN+rVV10": {"highest_filled": -6.21, "lowest_empty": -3.34}, "HSE06-D3(BJ)": {"highest_filled": -6.76, "lowest_empty": -2.99}}, "dipole_e_Å": -1.16}, {"state": "the arriving gas", "is": "a molecule of SF₆", "lengths_Å": {"F125–S124": 1.57}, "bonded_neighbours_Å": {"S124": "F127 1.57, F128 1.57, F129 1.57, F130 1.57, F126 1.57, F125 1.57", "F125": "S124 1.57"}, "bader_charges_e": {"S124": 3.95, "F125": -0.66}, "homo_lumo_gap_eV": {"r²SCAN+rVV10": 8.13, "HSE06-D3(BJ)": 9.95}}, {"state": "the adsorbed complex", "is": "a minimum off the path, the lowest that was found with the gas whole, which may lie at another site", "energy_eV": -0.46, "lengths_Å": {"F125–S124": 1.56, "F126–Si91": 1.91, "S124–Si91": 3.37}, "bonded_neighbours_Å": {"Si91": "N104 1.61, N76 1.71, N94 1.76, F126 1.91", "S124": "F128 1.55, F129 1.55, F130 1.55, F127 1.56, F125 1.56, F126 1.73", "F125": "S124 1.56", "F126": "S124 1.73, Si91 1.91"}, "bader_charges_e": {"Si91": 3.04, "S124": 3.9, "F125": -0.64, "F126": -0.71, "sum over the atoms from the gas": -0.03}, "gap_eV": {"r²SCAN+rVV10": 1.44, "HSE06-D3(BJ)": 2.54}, "dipole_e_Å": -0.52, "other_bonds_since_the_reactants": "Si91–F126 formed"}, {"state": "the surface after the step", "is": "a minimum", "energy_eV": -4.44, "lengths_Å": {"F125–S124": 3.12, "Si85–F125": 1.56, "N99–S124": 1.63}, "bonded_neighbours_Å": {"Si85": "F125 1.56, N79 1.69, N94 1.75, N99 1.82", "N99": "S124 1.63, Si85 1.82, Si72 1.90", "S124": "F127 1.55, F126 1.56, F129 1.57, F130 1.59, F128 2.10, N99 1.63", "F125": "Si85 1.56"}, "bader_charges_e": {"Si85": 3.13, "N99": -1.74, "S124": 3.44, "F125": -0.83, "sum over the atoms from the gas": -0.75}, "gap_eV": {"r²SCAN+rVV10": 1.02, "HSE06-D3(BJ)": 2.02}, "band_edges_from_the_vacuum_eV": {"r²SCAN+rVV10": {"highest_filled": -5.96, "lowest_empty": -4.94}, "HSE06-D3(BJ)": {"highest_filled": -6.53, "lowest_empty": -4.51}}, "dipole_e_Å": -1.02, "other_bonds_since_the_reactants": "Si89–F128 formed"}]}, "structures": {"about": "Positions in Å of the reacting groups and the atoms that hold them, with the vacuum along +z. The minima and saddles are r²SCAN+rVV10's. The slab is periodic in its plane, so two bonded atoms may be printed a cell apart.", "the surface before the step": "Si72 -1.18 2.40 11.64; N79 2.02 1.44 11.55; Si85 1.33 2.36 12.79; Si89 -2.71 -0.03 12.79; N94 2.19 3.80 13.26; N99 -0.25 2.38 13.04", "the surface after the step": "Si72 -1.22 2.41 11.58; N79 1.95 1.40 11.58; Si85 1.64 2.18 13.05; Si89 -2.64 0.05 12.97; N94 2.21 3.83 13.20; N99 -0.17 2.31 13.15; S124 -0.77 2.46 14.66; F125 2.17 1.44 14.32; F126 -1.80 3.56 14.26; F127 0.27 3.44 15.29; F128 -2.28 1.08 14.23; F129 -0.06 1.16 15.18; F130 -1.59 2.38 16.01"}, "run_times": ["search for the step's paths with the learned potential PET-MAD and D3(BJ), 2 runs (130 atoms): 4,597 to 5,221 s each on 16 vCPUs (AMD EPYC).", "starts for a second search with the learned potential PET-MAD and D3(BJ), 2 runs (130 atoms): 410 to 542 s each on 8 vCPUs (AMD EPYC, Intel Xeon).", "searches for saddles and their ends with a learned potential, and not DFT, 2 runs (130 atoms): 341 to 436 s each on one shared H100.", "r²SCAN+rVV10 relaxation in VASP, with the learned potential PET-MAD choosing the steps, 6 runs (123 to 130 atoms): 281 to 1,694 s each on 32 vCPUs (AMD EPYC, Intel Xeon).", "r²SCAN+rVV10 single point in VASP, after a rough start in RPBE, 9 runs (123 to 130 atoms): 243 to 738 s each on 32 vCPUs (AMD EPYC, Intel Xeon).", "r²SCAN+rVV10 relaxation of a molecule in VASP, with the learned potential PET-MAD choosing the steps (7 atoms): 392 s on 8 vCPUs (AMD EPYC).", "r²SCAN+rVV10 single point of a molecule in VASP, after a rough start in RPBE, 2 runs (7 atoms): 60 to 112 s each on 8 vCPUs (AMD EPYC).", "r²SCAN+rVV10 search for saddles and their ends in VASP, with the learned potential PET-MAD choosing the steps, 2 runs (130 atoms): 21,807 to 92,152 s each on 32 vCPUs (AMD EPYC, Intel Xeon).", "search for the lowest product with the learned potential PET-MAD and D3(BJ) (130 atoms): 487 s on 16 vCPUs (AMD EPYC).", "rev-vdW-DF2 single point of a molecule in VASP, after a rough start in RPBE (7 atoms): 43 s on 8 vCPUs (AMD EPYC).", "RPBE single point of a molecule in VASP, after a rough start in RPBE (7 atoms): 21 s on 8 vCPUs (AMD EPYC).", "HSE06-D3(BJ) single point of a molecule in VASP, after a rough start in RPBE (7 atoms): 34 s on 8 vCPUs (Intel Xeon).", "rev-vdW-DF2 single point in VASP, after a rough start in RPBE, 3 runs (123 to 130 atoms): 167 to 263 s each on 16 vCPUs (AMD EPYC, Intel Xeon).", "RPBE single point in VASP, after a rough start in RPBE, 3 runs (123 to 130 atoms): 120 to 216 s each on 16 vCPUs (AMD EPYC).", "HSE06-D3(BJ) single point in VASP, after a rough start in RPBE, 3 runs (123 to 130 atoms): 437 to 497 s each on 32 vCPUs (AMD EPYC, Intel Xeon).", "r²SCAN+rVV10 force constants by finite differences in VASP, 3 runs (123 to 130 atoms): 3,308 to 6,417 s each on 32 vCPUs (AMD EPYC, Intel Xeon).", "r²SCAN+rVV10 force constants by finite differences in VASP (7 atoms): 1,352 s on 8 vCPUs (Intel Xeon).", "single points on a second search's paths with the learned potential PET-MAD and D3(BJ) (130 atoms): 89 s on 4 vCPUs (AMD EPYC)."]}